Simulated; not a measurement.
{"step": "SiH2Cl2* → SiHCl2* + H*", "face": "TiSi(210)", "about": "Part of a network of reactions for the thermal atomic layer deposition of TiSi on itself. The slab was cut from the crystal at rev-vdW-DF2's lattice (a = 6.520, b = 3.632, c = 4.994 Å), and is 8.2 Å thick, with its lowest 56% of atoms held and Si outermost. In rev-vdW-DF2 it had the lowest surface energy of 38 endings of 9 low-index faces that aren't polar, each in its smallest cell, at chemical potentials midway between those of the film's equilibria with its two neighbouring solids. In rev-vdW-DF2's tests of this slab with Cl, CO and an adatom, a finer k-mesh than the energies' moved an energy of adsorption by up to 0.005 eV (0.3%), a wider cell (where the site was the same) by 0.006 eV (0.4%), and more held layers by 0.03 eV (1.6%), where the percentages are of those energies' mean size.", "method": "Plane-wave PAW DFT in our DFT code. rev-vdW-DF2 made the structures and vibrations, from starts that learned potentials proposed, and r²SCAN+rVV10, optB88-vdW and RPBE are single points on those structures. optB88-vdW is close kin to rev-vdW-DF2, so their agreement shows little, and RPBE has no dispersion, so it binds large fragments too weakly. A star marks what is adsorbed. Each fragment is alone in its cell on a clean face, where a film that grows is crowded and rough. Energies are electronic, with no zero-point energy unless they say so. The slab is Ti32Si32, with its lowest 36 atoms held, in a cell of 0.97 nm² by 25 Å, with a dipole correction. Its k-mesh is 2×2 shifted for structures and 3×3 shifted for energies, which are extrapolated from a Gaussian smearing of 0.2 eV. Each energy had a search for lower electronic states. rev-vdW-DF2's also tested for a magnet, and the other methods have spin only where it found one. Wavenumbers are with the slab held still, so by the reduced mass the stretch of a bond to one of its atoms is too low, by up to about half where that atom is much the lighter. Reactants and products are each at their lowest found, and apart, from runs that aren't among those timed here. For a metal complex that any cycle doses, a whole silane, H2, O2, O3 and N2O, that is only among the forms in which it lands from the gas. Free molecules and solids were relaxed in rev-vdW-DF2 too, in cells and meshes of their own, and each method has one cutoff for them and the slab. Atoms count as bonded within 1.22 times the sum of their covalent radii plus 0.1 Å, and hollows of different stacking aren't told apart.", "search": "The learned potential PET-MAD began 18 scans and 40 guesses with the bonds half made, and refined the lowest, which it also tried at 24 other places. Another learned potential climbed from 32 copies of the lowest tops. DFT tried 3 of the lowest paths, and a lower one may exist. Moves between sites and conformers are taken to be faster than the step. One calculator jumped between all these structures, which is the likely cause of any warning on its trajectory's energy.", "known_errors": ["Against 15 barriers of small molecules on Ru, Rh, Ir and NiAl, derived from measurements (three are those of functionals that match molecular beams, one of them RPBE), the mean absolute error was 0.41 eV (46% of the mean size) in rev-vdW-DF2, 0.50 (55%) in r²SCAN+rVV10, 0.35 (39%) in optB88-vdW and 0.16 (18%) in RPBE. On average rev-vdW-DF2 put the 7 from the gas 0.56 eV (77%) too low, the 5 splittings on the surface 0.29 eV (31%) too low and the 3 recombinations 0.28 eV (22%) too high. In rev-vdW-DF2, 29 differences between them of over 0.2 eV (0.87 on average) were 58% off, and 86% had the right sign. So rev-vdW-DF2 missed our pass mark (0.2 eV and 25%, with differences under 50% off and 85% right in sign). RPBE met it. Trends between faces are barely tested. No measured case had a halogen, a precursor or a large ligand, or was on Mo or a silicide.", "A random 162 steps were searched again on PET-MAD alone, about three times as hard and from another seed. In rev-vdW-DF2 its top was over 0.1 eV lower (about 14% of a typical barrier) in 24, and that much higher in 11. Only 10 of the lower ones were converged saddles that lead to the products, and those were at most 0.5 eV lower.", "As a test of the program alone, VASP made r²SCAN+rVV10 single points on the same structures for 1099 steps of smaller fragments without spin. Its barriers differed from our DFT code's by a mean 0.004 eV (0.6% of their mean size), and by at most 0.03."], "outcome": "The top is a saddle that was converged on DFT's forces, with a negative curvature along its mode. DFT relaxations from its two sides gave the structures before and after it. Those could stop at 0.05 eV/Å, so either may be a shelf and no true minimum.", "top_above_the_reactants_eV": {"rev-vdW-DF2": 0.01, "r²SCAN+rVV10": 0.03, "optB88-vdW": 0.02, "RPBE": 0.02, "range": "0.02 eV, of values near zero (0.02 eV without RPBE)"}, "top_above_the_free_molecule_eV": {"rev-vdW-DF2": -1.5, "r²SCAN+rVV10": -1.45, "optB88-vdW": -1.43, "RPBE": -0.35, "range": "1.15 eV, 97% of their mean size (0.07 eV without RPBE)", "signs": "agree"}, "reaction_energy_eV": {"rev-vdW-DF2": -0.18, "r²SCAN+rVV10": -0.15, "optB88-vdW": -0.2, "RPBE": -0.14, "range": "0.06 eV, 36% of their mean size (0.05 eV without RPBE)", "signs": "agree"}, "rates": {"about": "By transition-state theory, at kT/h over the highest in free energy of the top and the two sides, with no tunnelling, diffusion or count of equivalent paths. Where two fragments meet, a constant is per site, and is to be multiplied by both coverages. The adsorbate's atoms vibrate harmonically on a rigid slab, with imaginary modes and those under 50 cm⁻¹ raised to that, which understates the entropy of what is loosely bound.", "°C": [200, 300, 400], "forward": {"rev-vdW-DF2_zero_point_change_to_the_top_eV": -0.06, "rev-vdW-DF2_prefactor_over_the_top_at_300_°C_per_s": "4.8e+12", "log10_rate_constant_per_s": {"rev-vdW-DF2": [13.0, 13.1, 13.1], "r²SCAN+rVV10": [13.0, 13.0, 13.0], "optB88-vdW": [13.0, 13.1, 13.0], "RPBE": [13.0, 13.0, 13.0], "range": [0.0, 0.1, 0.1], "range_without_RPBE": [0.0, 0.1, 0.1]}}, "backward": {"rev-vdW-DF2_zero_point_change_to_the_top_eV": -0.03, "rev-vdW-DF2_prefactor_over_the_top_at_300_°C_per_s": "4.3e+12", "log10_rate_constant_per_s": {"rev-vdW-DF2": [10.7, 11.2, 11.5], "r²SCAN+rVV10": [11.1, 11.4, 11.6], "optB88-vdW": [10.6, 11.0, 11.3], "RPBE": [11.1, 11.5, 11.7], "range": [0.5, 0.5, 0.4], "range_without_RPBE": [0.5, 0.4, 0.3]}}, "from_the_gas": {"about": "Of an ideal gas that is trapped at every collision, and then either leaves or takes this step, on 15 sites a nm².", "collisions_per_site_and_s_at_10_Pa": [8000.0, 7300.0, 6700.0], "log10_chance_per_collision": {"rev-vdW-DF2": [0.0, 0.0, 0.0], "r²SCAN+rVV10": [0.0, 0.0, 0.0], "optB88-vdW": [0.0, 0.0, 0.0], "RPBE": [-0.6, -1.0, -1.4], "range": [0.6, 1.0, 1.4], "range_without_RPBE": [0.0, 0.0, 0.0]}}}, "in_rev-vdW-DF2": {"apart": {"SiH2Cl2*": "Cl to 1 Ti (×2); Si to 2 Ti; H to 1 Ti", "SiHCl2*": "Cl to 1 Ti (×2); Si to 1 Ti", "H*": "H to 1 Si and 2 Ti"}, "along_the_path": {"before": {"eV_against_the_top_on_the_structures_mesh": -0.01, "parting_Si2–H3_Å": 1.68, "bonded": "Cl to 1 Ti (×2); Si to 2 Ti; H to 1 Ti"}, "top": {"eV_against_the_top_on_the_structures_mesh": 0.0, "parting_Si2–H3_Å": 1.85, "bonded": "Cl to 1 Ti (×2); Si to 2 Ti; H to 1 Ti"}, "after": {"eV_against_the_top_on_the_structures_mesh": -0.17, "parting_Si2–H3_Å": 2.61, "bonded": "Cl to 1 Ti (×2); Si to 1 Ti; H to 1 Si and 2 Ti"}}, "at_the_top": {"bonds_to_the_slab_Å": {"Cl1–Ti(s)": [2.7], "Si2–Ti(s)": [2.48, 3.0], "H3–Ti(s)": [1.83], "Cl5–Ti(s)": [2.48]}, "own_bonds_Å": {"Cl1–Si2": 2.25, "Si2–H3": 1.85, "Si2–H4": 1.49, "Si2–Cl5": 2.29}, "bader_charge_e": -0.96, "bader_charges_e": {"Cl1": -0.72, "Si2": 1.52, "H3": -0.44, "H4": -0.62, "Cl5": -0.69}, "work_function_eV": {"clean": 4.59, "with_it": 4.78}, "d_band_centre_of_the_bonded_atoms_when_clean_eV": 1.03, "largest_move_of_a_slab_atom_Å": 0.2, "wavenumbers_cm-1": "165i 69 91 134 154 179 258 277 303 353 488 675 785 1423 2127", "structure_Å": "Cl1 0.00 0.00 2.26; Si2 0.08 2.13 1.56; H3 1.75 2.07 0.78; H4 0.66 2.78 2.78; Cl5 -2.05 2.70 2.18; Ti(s) 0.18 -1.03 -0.23; Ti(s) 0.83 2.10 -0.80; Ti(s) -2.02 3.34 -0.22"}}, "doubts": ["Some of these results are doubtful; see the notes after them."], "notes_on_the_results": {"doubts": ["On PET-MAD the molecule broke as it landed in 22 of 112 tries, so it probably also has a faster way to split than this one."]}, "run_times": ["a search for a fragment's poses with the learned potential PET-MAD (69 atoms): 473 s on 16 vCPUs (AMD EPYC).", "a search for a step's saddles with the learned potential PET-MAD (69 atoms): 377 s on 16 vCPUs (Intel Xeon).", "rev-vdW-DF2 search for a saddle and its ends in our DFT code, with the learned potential PET-MAD choosing the steps (69 atoms): 303 s on 16 vCPUs (AMD EPYC).", "rev-vdW-DF2 relaxation of a slab in our DFT code (64 atoms): 52 s on 16 vCPUs (Intel Xeon).", "rev-vdW-DF2 single point on a slab in our DFT code, with a search for lower electronic states, 3 runs (64 to 69 atoms): 60 to 297 s each on 16 vCPUs (AMD EPYC, Intel Xeon).", "r²SCAN+rVV10 single point on a slab in our DFT code, with a search for lower electronic states, 2 runs (64 to 69 atoms): 175 to 346 s each on 16 vCPUs (Intel Xeon).", "optB88-vdW single point on a slab in our DFT code, with a search for lower electronic states, 2 runs (64 to 69 atoms): 72 to 107 s each on 16 vCPUs (Intel Xeon).", "RPBE single point on a slab in our DFT code, with a search for lower electronic states, 2 runs (64 to 69 atoms): 32 to 40 s each on 16 vCPUs (Intel Xeon).", "searches for saddles and their ends with a learned potential, and not DFT (69 atoms): 21 s on one shared H100.", "rev-vdW-DF2 force constants of an adsorbate by finite differences in our DFT code (69 atoms): 369 s on 16 vCPUs (AMD EPYC)."]}